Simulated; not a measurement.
{"formula": "BaZnCl4", "space_group": "Pnna", "property": "phonon spectrum", "method": {"name": "harmonic phonons by finite displacements in r²SCAN+rVV10", "program": "The DFT code for the forces and phonopy 4.13 for the interpolation, with our own scripts for the force constants and sums", "known_error": "In our tests of r²SCAN on insulators without moments, the highest optical frequency at Γ, without any longitudinal shift, was typically 1.3% from the measured one (91 crystals) and the entropy at 298 K 1.2% (62), with nine in ten within about 6 and 4%, but one soft polar mode was 30% too low."}, "notes": ["The force constants are from frozen waves at 8 distinct wavevectors, on a superlattice that is at least 14 Å across.", "The LO–TO splitting is from Born charges and ε∞ found by perturbation theory with r²SCAN.", "The optical frequencies at Γ are without the shift of the longitudinal modes.", "The sums over the modes are given whether or not the crystal survives to each temperature, and leave out anharmonicity and thermal expansion.", "An instability between the calculated wavevectors could be missed, as could a weak one to a uniform strain.", "The Debye temperature is that of a Debye spectrum with the same mean frequency, and can lie far from the usual one, which rests on the sound waves.", "The dispersion's lines are in the reciprocal axes of the conventional cell, and run from Γ up to the wave that doubles the primitive cell. A point with * is interpolated, which is least sure for the lowest branches, and can make a real mode imaginary. At ζ = 0 the longitudinal modes have their shift for that direction.", "Wavevectors q are in the reciprocal axes of the conventional cell.", "The remaining notes are on the crystal's structure and ground state.", "The gap of a halide in r²SCAN+rVV10 is typically 25 to 35% too narrow, by our tests."], "values": {"has_imaginary_modes": false, "highest_frequency_cm-1": 318, "optical_frequencies_at_gamma_cm-1": [19, 31, 39, 44, 50, 52, 56, 59, 60, 60, 64, 67, 72, 73, 75, 79, 80, 81, 81, 83, 87, 91, 92, 94, 96, 99, 99, 106, 110, 110, 115, 123, 128, 134, 136, 137, 137, 143, 144, 149, 150, 150, 151, 152, 158, 160, 167, 171, 174, 177, 179, 190, 194, 266, 268, 274, 275, 275, 278, 286, 287, 288, 291, 291, 292, 298, 305, 307, 307], "highest_longitudinal_frequency_at_gamma_cm-1": 317, "frequencies_at_zone_boundary_cm-1": {"q = (0, 0, 1/2)": [17, 17, 28, 28, 40, 40, 47, 47, 55, 55, 57, 57, 60, 60, 66, 66, 70, 70, 82, 82, 89, 89, 89, 89, 93, 93, 94, 94, 100, 100, 103, 103, 109, 109, 125, 125, 133, 133, 142, 142, 145, 145, 148, 148, 150, 150, 156, 156, 166, 166, 168, 168, 191, 191, 191, 191, 268, 268, 276, 276, 277, 277, 289, 289, 290, 290, 298, 298, 302, 302, 307, 307], "q = (0, 1/2, 0)": [20, 20, 35, 35, 42, 42, 49, 49, 51, 51, 54, 54, 61, 61, 62, 62, 71, 71, 73, 73, 83, 83, 85, 85, 87, 87, 101, 101, 108, 108, 109, 109, 115, 115, 118, 118, 134, 134, 136, 136, 142, 142, 149, 149, 155, 155, 158, 158, 167, 167, 177, 177, 184, 184, 191, 191, 271, 271, 278, 278, 279, 279, 281, 281, 289, 289, 290, 290, 304, 304, 314, 314], "q = (0, 1/2, 1/2)": [31, 31, 41, 41, 42, 42, 44, 44, 46, 46, 58, 58, 58, 58, 61, 61, 73, 73, 75, 75, 80, 80, 86, 86, 96, 96, 98, 98, 102, 102, 110, 110, 114, 114, 116, 116, 133, 133, 135, 135, 143, 143, 151, 151, 155, 155, 157, 157, 166, 166, 170, 170, 191, 191, 193, 193, 268, 268, 271, 271, 280, 280, 288, 288, 289, 289, 292, 292, 303, 303, 313, 313], "q = (1/2, 0, 0)": [32, 32, 41, 41, 43, 43, 45, 45, 57, 57, 58, 58, 61, 61, 62, 62, 78, 78, 79, 79, 79, 79, 83, 83, 94, 94, 95, 95, 105, 105, 108, 108, 121, 121, 131, 131, 138, 138, 140, 140, 144, 144, 148, 148, 148, 148, 151, 151, 166, 166, 171, 171, 178, 178, 194, 194, 270, 270, 271, 271, 283, 283, 287, 287, 288, 288, 291, 291, 305, 305, 315, 315], "q = (1/2, 0, 1/2)": [34, 34, 38, 38, 42, 42, 43, 43, 47, 47, 61, 61, 61, 61, 67, 67, 70, 70, 76, 76, 78, 78, 84, 84, 95, 95, 96, 96, 110, 110, 114, 114, 122, 122, 131, 131, 136, 136, 140, 140, 145, 145, 146, 146, 148, 148, 152, 152, 169, 169, 171, 171, 177, 177, 190, 190, 273, 273, 273, 273, 281, 281, 282, 282, 289, 289, 291, 291, 307, 307, 314, 314], "q = (1/2, 1/2, 1/2)": [36, 36, 37, 37, 44, 44, 48, 48, 51, 51, 54, 54, 55, 55, 63, 63, 77, 77, 78, 78, 79, 79, 83, 83, 97, 97, 100, 100, 109, 109, 114, 114, 123, 123, 124, 124, 135, 135, 136, 136, 144, 144, 146, 146, 150, 150, 156, 156, 169, 169, 170, 170, 183, 183, 186, 186, 268, 268, 276, 276, 278, 278, 284, 284, 289, 289, 294, 294, 302, 302, 317, 317], "q = (1/2, 1/2, 0)": [38, 38, 38, 38, 43, 43, 43, 43, 52, 52, 52, 52, 66, 66, 66, 66, 81, 81, 81, 81, 83, 83, 83, 83, 99, 99, 99, 99, 103, 103, 103, 103, 123, 123, 123, 123, 136, 136, 136, 136, 145, 145, 145, 145, 152, 152, 152, 152, 168, 168, 168, 168, 187, 187, 187, 187, 274, 274, 274, 274, 281, 281, 281, 281, 288, 288, 288, 288, 312, 312, 312, 312]}, "dispersion_cm-1": {"(ζ, 0, 0)": {"ζ = 0": [0, 0, 0, 19, 31, 39, 44, 50, 52, 58, 59, 60, 60, 64, 67, 72, 73, 75, 79, 80, 81, 81, 83, 87, 91, 94, 96, 99, 99, 99, 106, 110, 110, 115, 127, 128, 134, 136, 137, 137, 143, 144, 150, 150, 151, 153, 158, 160, 160, 167, 171, 174, 177, 190, 194, 197, 266, 269, 274, 275, 275, 286, 287, 288, 291, 291, 292, 298, 299, 305, 307, 317], "ζ = 1/4*": [16, 24, 29, 39, 40, 42, 43, 49, 55, 57, 58, 59, 60, 62, 66, 68, 69, 72, 73, 76, 78, 83, 86, 86, 89, 94, 100, 103, 104, 106, 106, 108, 116, 120, 123, 126, 136, 138, 139, 139, 143, 146, 146, 149, 149, 151, 154, 158, 161, 168, 172, 173, 175, 185, 194, 196, 268, 269, 272, 274, 278, 286, 287, 288, 288, 289, 291, 295, 302, 306, 311, 317], "ζ = 1/2": [32, 32, 41, 41, 43, 43, 45, 45, 57, 57, 58, 58, 61, 61, 62, 62, 78, 78, 79, 79, 79, 79, 83, 83, 94, 94, 95, 95, 105, 105, 108, 108, 121, 121, 131, 131, 138, 138, 140, 140, 144, 144, 148, 148, 148, 148, 151, 151, 166, 166, 171, 171, 178, 178, 194, 194, 270, 270, 271, 271, 283, 283, 287, 287, 288, 288, 291, 291, 305, 305, 315, 315]}, "(0, ζ, 0)": {"ζ = 0": [0, 0, 0, 19, 31, 39, 44, 52, 54, 55, 59, 60, 60, 64, 67, 72, 73, 75, 79, 80, 81, 83, 85, 87, 91, 92, 94, 97, 99, 99, 109, 110, 110, 115, 123, 128, 134, 136, 137, 137, 143, 149, 150, 150, 151, 153, 153, 158, 160, 171, 174, 177, 179, 188, 190, 194, 269, 274, 275, 275, 278, 279, 286, 287, 288, 291, 291, 292, 299, 307, 307, 317], "ζ = 1/4*": [11, 18, 26, 27, 32, 41, 47, 48, 51, 55, 57, 57, 60, 64, 68, 70, 72, 72, 76, 77, 77, 84, 86, 86, 89, 90, 98, 101, 101, 103, 110, 111, 111, 115, 121, 124, 134, 135, 137, 137, 140, 145, 149, 149, 153, 155, 156, 158, 162, 170, 175, 177, 180, 187, 190, 193, 269, 274, 275, 276, 278, 279, 284, 286, 288, 290, 291, 291, 301, 306, 309, 316], "ζ = 1/2": [20, 20, 35, 35, 42, 42, 49, 49, 51, 51, 54, 54, 61, 61, 62, 62, 71, 71, 73, 73, 83, 83, 85, 85, 87, 87, 101, 101, 108, 108, 109, 109, 115, 115, 118, 118, 134, 134, 136, 136, 142, 142, 149, 149, 155, 155, 158, 158, 167, 167, 177, 177, 184, 184, 191, 191, 271, 271, 278, 278, 279, 279, 281, 281, 289, 289, 290, 290, 304, 304, 314, 314]}, "(0, 0, ζ)": {"ζ = 0": [0, 0, 0, 19, 31, 39, 44, 50, 52, 55, 59, 60, 60, 64, 67, 72, 73, 75, 80, 81, 81, 83, 85, 91, 92, 94, 96, 96, 99, 99, 106, 110, 110, 115, 123, 128, 134, 136, 137, 137, 143, 144, 149, 150, 151, 153, 153, 158, 160, 167, 171, 177, 179, 190, 193, 194, 266, 269, 275, 275, 278, 286, 287, 288, 289, 291, 292, 299, 301, 305, 307, 307], "ζ = 1/4*": [10, 14, 20, 31, 35, 36, 41, 49, 52, 53, 58, 59, 62, 62, 63, 69, 73, 77, 79, 82, 84, 85, 88, 90, 91, 93, 95, 98, 100, 101, 103, 105, 109, 113, 124, 127, 132, 135, 139, 141, 143, 146, 148, 149, 151, 152, 154, 159, 161, 167, 170, 172, 185, 190, 192, 193, 266, 271, 272, 275, 279, 282, 287, 289, 290, 291, 294, 299, 300, 306, 306, 307], "ζ = 1/2": [17, 17, 28, 28, 40, 40, 47, 47, 55, 55, 57, 57, 60, 60, 66, 66, 70, 70, 82, 82, 89, 89, 89, 89, 93, 93, 94, 94, 100, 100, 103, 103, 109, 109, 125, 125, 133, 133, 142, 142, 145, 145, 148, 148, 150, 150, 156, 156, 166, 166, 168, 168, 191, 191, 191, 191, 268, 268, 276, 276, 277, 277, 289, 289, 290, 290, 298, 298, 302, 302, 307, 307]}}, "density_of_states": {"bin_width_cm-1": 20, "percent_of_modes": [0, 6, 11, 11, 10, 7, 9, 11, 6, 5, 0, 0, 0, 7, 9, 6]}, "mean_frequency_cm-1": 146, "mean_frequency_by_element_cm-1": {"Ba": 84, "Zn": 152, "Cl": 159}, "debye_temperature_of_the_mean_frequency_K": 279, "widest_gap_cm-1": 69, "branch_groups": [{"branches": 56, "range_cm-1": [0, 197], "kinetic_energy_percent": {"Cl": 64, "Ba": 21, "Zn": 14}}, {"branches": 16, "range_cm-1": [266, 318], "kinetic_energy_percent": {"Cl": 75, "Zn": 24}}], "zero_point_energy_meV_per_atom": 27.1, "vibrational_free_energy_meV_per_atom": {"50 K": 26, "100 K": 20, "200 K": -5, "298 K": -41, "600 K": -193, "1000 K": -456}, "vibrational_entropy_J_per_K_mol_atoms": {"50 K": 6.7, "100 K": 16.3, "200 K": 30.3, "298 K": 39.4, "600 K": 56.4, "1000 K": 69.0}, "isochoric_heat_capacity_J_per_K_mol_atoms": {"50 K": 10.2, "100 K": 17.3, "200 K": 22.3, "298 K": 23.6, "600 K": 24.6, "1000 K": 24.8}, "isochoric_specific_heat_at_298_K_J_per_g_K": 0.412, "mean_on_site_force_constant_N_per_m": {"Ba": 73, "Zn": 129, "Cl": 68}, "rms_displacement_along_one_axis_at_298_K_Å": {"Ba": 0.134, "Zn": 0.152, "Cl": 0.168}, "rms_displacement_along_one_axis_at_0_K_Å": {"Ba": 0.044, "Zn": 0.054, "Cl": 0.066}, "rms_displacement_by_axis_at_298_K_Å": {"Ba": {"a": 0.124, "b": 0.136, "c": 0.142}, "Zn": {"a": 0.128, "b": 0.169, "c": 0.155}, "Cl": {"a": 0.151, "b": 0.182, "c": 0.17}}}, "structure": {"cell": {"a": 7.237, "b": 9.762, "c": 9.485}, "sites": [["Ba", "4d", 0.1796, 0.25, 0.25], ["Zn", "4c", 0.25, 0, 0.6786], ["Cl", "8e", 0.0033, 0.5397, 0.314], ["Cl", "8e", 0.163, 0.685, 0.9486]], "relaxed_in": "r²SCAN+rVV10", "starting_structure": "a calculated one from the Materials Project"}, "ground_state": {"method": "r²SCAN+rVV10", "program": "dft", "energy_above_hull_meV_per_atom": 0, "magnetic_order": "none"}, "notes_on_the_results": {"notes": ["The zone's boundary is listed only where a wave doubles the cell. The softest mode there has 47% of its kinetic energy on Cl, 34% on Ba and 19% on Zn, and moves the atoms mostly along b. Cl moves furthest."]}, "run_times": {"this_property": ["r²SCAN+rVV10 single point (24 atoms, 16 k-points): 27 s on 4 vCPUs (AMD EPYC).", "r²SCAN+rVV10 single point, 87 runs: from 9 s (24 atoms, 16 k-points) to 24 s (48 atoms, 2×2×2 k-mesh) on 16 vCPUs (AMD EPYC), summing to 26 min.", "r²SCAN DFPT permittivity and Born charges with their ground state (24 atoms, 16 k-points, further k-points of its own for the field's response): 25 s on 16 vCPUs (AMD EPYC).", "phonopy, phonon spectrum and thermal properties from given force constants (24 atoms): 4 s on 4 vCPUs (AMD EPYC).", "phonopy, phonon density of states from given force constants (24 atoms): 2 s on 4 vCPUs (AMD EPYC).", "phonopy, phonon dispersion from given force constants (24 atoms): 2 s on 4 vCPUs (AMD EPYC).", "Together these used 7.1 vCPU-hours."]}}